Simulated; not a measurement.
{"formula": "Ti3O5", "space_group": "Cmc2_1", "property": "altermagnetism and spin splitting", "method": {"name": "r²SCAN+U (U = 1.4 eV on Ti)", "program": "dft", "known_error": "Its classing of a given order agreed with a second analysis for all 137 antiferromagnets in our tests, so it is as sure as the calculated order and structure."}, "notes": ["These values belong to the calculated collinear order, which may well not be the real one, and another order would have others.", "The remaining notes are on the crystal's structure and ground state.", "r²SCAN+U can choose the wrong magnetic order, or give one to a crystal that really has none.", "A U can give moments to a compound with one d electron that really has none, as it does the metal SrVO₃, and VO₂, whose ions really pair.", "With a U, an order of the d orbitals can distort a crystal far more than it really does."], "values": {"is_altermagnet": false, "largest_spin_moment_within_a_sphere_μB": 0.66, "best_other_order_less_best_altermagnet_meV_per_magnetic_atom": -7.8}, "structure": {"cell": {"a": 3.784, "b": 9.983, "c": 10.021}, "sites": [["Ti", "4a", 0, 0.1309, 0], ["Ti", "4a", 0, 0.1354, 0.376], ["Ti", "4a", 0, 0.1947, 0.6881], ["O", "4a", 0, 0.0427, 0.5575], ["O", "4a", 0, 0.0556, 0.8215], ["O", "4a", 0, 0.2268, 0.1785], ["O", "4a", 0, 0.3122, 0.8702], ["O", "4a", 0, 0.3171, 0.5057]], "relaxed_in": "r²SCAN+U (U = 1.4 eV on Ti)", "starting_structure": "a calculated one from the Materials Project"}, "ground_state": {"method": "r²SCAN+U", "program": "dft", "energy_above_hull_meV_per_atom": 0, "magnetic_order": "antiferromagnetic"}, "notes_on_the_results": {"notes": ["In the calculated order, spins are opposed in all of the Ti2–Ti3 pairs at 3.16 Å and in none at 3.18 Å. An element's sites are numbered as they come in the structure. The real crystal's pattern can be another.", "It isn't an altermagnet, since a translation takes one spin's atoms to the other's, which makes the two spins' bands the same at every k-point. Of the orders that were searched, the best altermagnet lies 7.8 meV per Ti higher. That compares the best order of each sort on the structure and k-points of the search's rougher runs, and so leaves out what each gains by relaxing.", "The remaining notes are on the crystal's structure and ground state.", "The crystal's relaxation began in space group Cmcm with 16 atoms in the primitive cell, and didn't keep that symmetry."]}}